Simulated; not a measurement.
{"formula": "Sr3Co2Sn7", "space_group": "Cmmm", "property": "magnetic moments under pressure", "method": {"name": "r²SCAN, from cells of slightly less and more volume with the shape and atoms relaxed, at 0 K", "program": "dft", "known_error": "In our tests of r²SCAN on three strongly magnetic metals, the net moment's fall with pressure was within 12% of the measured one in two of them, but three times too small in YFe₂, and in 29 crystals whose d ln m/d ln V was 1 or more, another meta-GGA found no magnetic order in half, and typically differed by a factor of two in the rest."}, "notes": ["The values leave out spin–orbit coupling.", "The remaining notes are on the crystal's structure and ground state.", "r²SCAN puts the magnetic metals Cr, Fe and Co too low in energy beside many of their compounds, so one that has been made can seem unstable, most of all where that element is among its competing phases. r²SCAN puts grey tin, the reference for Sn, about 0.1 eV per atom too far below white tin, the metal (against the real difference in Mehl et al., arXiv:2010.07168). So a metal's formation energy can be about 0.1 eV too high for each Sn atom, as our fit to measured intermetallics also finds, with a wide scatter. That changes its energy above the hull only where elemental Sn is a competing phase.", "r²SCAN can give a metal moments that are too large, or that the real one lacks, and can choose the wrong order."], "values": {"log_moment_slope_with_log_volume": 3.35, "hydrostatic_bulk_modulus_GPa": 54.6}, "structure": {"cell": {"a": 4.669, "b": 27.87, "c": 4.725}, "sites": [["Sr", "2a", 0, 0, 0], ["Sr", "4j", 0, 0.3156, 0.5], ["Co", "4i", 0, 0.1272, 0], ["Sn", "2c", 0.5, 0, 0.5], ["Sn", "4i", 0, 0.2171, 0], ["Sn", "4i", 0, 0.4088, 0], ["Sn", "4j", 0, 0.0892, 0.5]], "relaxed_in": "r²SCAN", "starting_structure": "a calculated one from the Alexandria database"}, "ground_state": {"method": "r²SCAN", "program": "dft", "energy_above_hull_meV_per_atom": 92, "magnetic_order": "antiferromagnetic"}, "notes_on_the_results": {"notes": ["With 2% less and more volume (steps of 0.02 in ln V), and the shape and atoms relaxed, in the same magnetic order, the pressure changes by +1.14 and −1.04 GPa, which is a bulk modulus of 54.6 GPa. Each 1% of volume changes a by 0.30%, b by 0.30% and c by 0.39%.", "The integral of the spin density's size, which is 0.25 μB per atom, changes by −6.94% when squeezed and by +6.48% when stretched, so d ln m/d ln V is 3.35."]}, "run_times": {"this_property": ["r²SCAN relaxation in a fixed cell, 6 runs (24 atoms, 144 k-points, spin-polarised): from 95 s (3 steps) to 3.9 min (5 steps) on 16 vCPUs (Intel Xeon), summing to 17 min."]}}